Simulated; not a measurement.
{"formula": "La2NiRh", "space_group": "Amm2", "property": "plasma frequency and Fermi velocity", "method": {"name": "r²SCAN", "program": "The DFT code and BoltzTraP2 26.3.1", "known_error": "In our tests on 28 metals, its plasma frequencies missed the measured ones by 13% in the median and were mostly too high, most of all in the magnets Fe and FeSn, at 1.7 and 2.6 times the measured."}, "notes": ["BoltzTraP2 interpolated the bands from 342 irreducible k-points. The sums over the Fermi surface are at 300 K, without spin–orbit coupling. The plasma frequency is Drude's, unscreened. All electrons are taken to have one mean free path λ, which isn't calculated. Correlations that make electrons heavier are left out."], "values": {"plasma_frequency_eV": 4.33, "rms_fermi_velocity_1e5_m_per_s": 5.41, "resistivity_times_mean_free_path_1e-16_ohm_m2": 14.6, "lowest_plasma_frequency_eV": 3.56, "highest_plasma_frequency_eV": 4.75, "resistivity_times_mean_free_path_along_best_axis_1e-16_ohm_m2": 12.1, "resistivity_times_mean_free_path_along_worst_axis_1e-16_ohm_m2": 21.5}, "structure": {"cell": {"a": 4.184, "b": 3.945, "c": 11.254}, "sites": [["La", "2a", 0, 0, 0], ["La", "2b", 0.5, 0, 0.2707], ["Ni", "2a", 0, 0, 0.7158], ["Rh", "2b", 0.5, 0, 0.5518]], "relaxed_in": "r²SCAN", "starting_structure": "a calculated one from the Open Quantum Materials Database"}, "ground_state": {"method": "r²SCAN", "program": "dft", "energy_above_hull_meV_per_atom": 12, "magnetic_order": "none"}, "notes_on_the_results": {"notes": ["The plasma frequency is 4.75 eV along a, 4.58 along b and 3.56 along c, with a root mean square of 4.33. On their own k-mesh, these sums have 0.57 states per eV and atom at the Fermi level.", "The resistivity times λ is 12.1 × 10⁻¹⁶ Ω m² along a, 13.1 along b and 21.5 along c, with a harmonic mean of 14.6."]}, "run_times": {"this_property": ["r²SCAN single point with band energies, 3 runs (4 atoms, 480 k-points): from 21 s (bands at 149 k-points) to 30 s (bands at 320 k-points) on 4 vCPUs (AMD EPYC), summing to 80 s.", "BoltzTraP2, band interpolation and Boltzmann transport, 2 runs (4 atoms, 4 bands): 3 s (149 irreducible k-points) and 3 s (342 irreducible k-points) on 4 vCPUs (AMD EPYC).", "Together these used 5.7 vCPU-minutes."]}}